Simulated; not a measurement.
{"title": "Selective deposition: binding and first reactions of TiCl₄ [titanium tetrachloride] on bare Co(0001)", "notation": "A star marks what is bound to the surface.", "series": [{"series": "Selective deposition: TiCl₄ [titanium tetrachloride] on each surface", "what_changes": "the surface"}, {"series": "Selective deposition: each precursor on bare Co(0001)", "what_changes": "the precursor"}], "method": {"slab": "The slab was cut from the bulk crystal, with 4 atomic layers. The lowest 2 are held at the bulk's places. For this record DFT relaxed all but the 32 held atoms of the slab's 64 (Co₆₄), in a periodic cell of 9.85 by 9.85 Å at 120° (0.84 nm²) that is 25 Å high.", "dft": "Plane-wave PAW DFT in our DFT code, with a cutoff of 510 eV (around which the plane waves fade out), a 3×3 mesh of k-points shifted from Γ by 0.5 and 0.5 of a step, Gaussian smearing of 0.2 eV and a dipole correction. Each gas is one molecule in a box, at the same cutoff. Structures were converged on r²SCAN+rVV10's own forces, to 0.03 eV/Å unless a doubt says otherwise, by our optimiser, in which a learned potential only chooses the next point. Each energy is then a single point with a search for lower electronic states, magnetic ones included. That search keeps the slab's magnetic order.", "search_for_poses": "Poses of the whole molecule were proposed by the learned potential PET-MAD-S 1.6.0, the learned potential PET-OMat-S 1.0.0 and another learned potential, from 288 starts and by brief heating. DFT relaxed 6 of the lowest. The bound state is the lowest that stayed whole, of those and of the reactions' own starts, and a lower one may exist.", "search_for_reactions": "The sorts of reaction were chosen by rule, from the molecule's groups and the face's sites. Each was searched with the potential PET-OMat (PET-OMat-S 1.0, learned from PBE with spin), with D3(BJ) added, from many docked starts at a few sites of each kind and from the lowest poses, by climbing from half-made bonds and by driving them. DFT followed the likeliest paths of the likeliest sorts, going by their tops and by how firmly their products are held. A product is its own path's, and a lower one may lie at another site. A saddle has a negative curvature in DFT, and was followed down on both sides. No barrier was searched for between the gas, the bound state and a path's own start. A lower path, or another reaction altogether, may exist.", "warnings": "The optimiser's points go through the program's interface for dynamics, which can warn of a trajectory's energy whenever the search jumps to an unrelated structure. A real change of electronic state at a given structure shows against its single point, and is then listed as a doubt.", "states": "All of these are r²SCAN+rVV10's, unless a key names another method. An atom's number is its place in the cell, and a bonded neighbour is any atom within about 1.3 times the sum of the covalent radii, which at a saddle can be a mere contact. Energies count from the surface before the step, with any arriving gas far away. An imaginary wavenumber is from DFT's curvature along a direction that the optimiser's model gave, so its size is a lower limit. Atoms' moments are Hirshfeld's. Where a molecule has no bound empty level, its LUMO is a state of its box. A d band's centre is taken from 10 eV below the Fermi level to 5 eV above. The dipole is the whole cell's, and is positive where its positive end is on top. Lists of vibrations hold the other atoms still, and so can give a smaller imaginary one. Positions are those of the molecule and the atoms that hold it, with the vacuum along +z."}, "known_errors": ["This method's transition states missed our check against measurements: r²SCAN+rVV10 put 18 of 19, mostly of small molecules on silicon and metals, lower against the gas than experiments do, and was off by 0.38 eV on average (76% of their mean size, or 3.7 decades in a rate at 250 °C), and rev-vdW-DF2 by 0.30 eV (59%). A second check judged r²SCAN+rVV10's mean errors by pass marks that we fixed beforehand. Its measurements are mostly of small molecules, and its desorptions mostly of weakly bound ones, near 200 K. The 55 free-energy barriers to desorption from metals were 22% off, mostly too high, which passes, but is no better than guessing one value for all (rev-vdW-DF2 was 30% off, mostly too low, and misses). Without Au and Ag r²SCAN+rVV10's error is 32%, which would miss. The 31 on bare oxides and graphite were 18% off, which passes (rev-vdW-DF2 was 29% off, and misses). The 20 prefactors of desorption were 1.5 decades off, mostly too high, which only just passes, but is no better than guessing one value for all. The 16 free-energy barriers to a first reaction on metals were 26% off, mostly too low, which misses (rev-vdW-DF2 was 26% off, mostly too low, and misses). The 14 free-energy barriers to a layer's decomposition on metals were 51% off, mostly too high, which misses, and is no better than guessing one value for all (rev-vdW-DF2 was 50% off, and misses). The worst was four times too high, in a perfect layer that left its fragments no free site, and 3 more layers gave no value. The 10 chances that a precursor reacts at a collision were 4.2 decades off, too high in 8, which misses, and is no better than guessing one value for all (rev-vdW-DF2 was 4.0 decades off, too high in 8, and misses). About half of those references are our estimates from the dose that saturates a face, whereas the calculation is for its best site. The 12 chances that H₂ or CH₄ reacts at a collision with a metal were 1.6 decades off, too high in 12, which passes (rev-vdW-DF2 was 1.0 decades off, too high in 10, and passes). The 43 full layers' densities were 27% off, which misses. On metals the outcome was right for 42 of 43 molecules that react on heating, and 18 of 27 that leave whole, which misses. Another 5 of its slowest cases hadn't ended. No rate was checked for a precursor of Mo, Ru or Hf, on a native oxide, or for any precursor on a layer.", "In r²SCAN+rVV10, 39 bound states moved by 0.02 eV on average (1% of the binding), and by 0.2 eV at most. The tops of 34 fastest reactions moved by 0.11 eV (11% of the barrier): four were lower by 0.1 to 0.5 eV, and three were higher, the worst by 0.8 and 1.2 eV. Once a slower reaction's top fell by 0.5 eV, which made it the fastest. Both searches share their potentials and their rules for sites, so they can miss the same path.", "Four cases with cobalt's spin, three of them on its oxide, were repeated in VASP as r²SCAN+rVV10 single points. Of their 14 energies, 12 agree within 0.03 eV (by 1% of their mean size, on average). The other two are 0.4 and 1.1 eV higher in VASP (32% and 24%), which kept another spin in the first, and probably another electronic state in the second. Two repeats on the metal didn't finish.", "Outside the rates, energies are electronic ones, extrapolated to no smearing, with no zero-point, thermal or entropy terms and no spin–orbit coupling. They hold for this slab and coverage, and the slab's size wasn't varied for this case.", "The face is one ideal slab, without steps, defects or impurities other than any that its description names, and it carries one such molecule in each cell.", "These are calculated steps on ideal slabs, and no forecast of whether or where a film grows, even where the methods agree. A rule that we built on such steps called 22 of 50 published cases of selective deposition rightly (44%), where always saying “no selectivity” gets 25."], "binding": {"value": {"quantity": "adsorption energy, which is negative where it binds. With its sign turned it's the barrier to desorption, if none lies in the way of adsorption", "eV": {"r²SCAN+rVV10": -2.69, "optB88-vdW": -2.33, "rev-vdW-DF2": -2.35, "RPBE": -0.38}}, "relaxed_poses_above_the_lowest_in_r²SCAN+rVV10_eV": "0.00, 0.00, 0.00, 0.19, 0.19, 0.51. These are the relaxations' own energies, before any search for a lower magnetic state.", "held_by": "5 bonds between its Ti and the face's Co and 6 bonds between its Cl and the face's Co", "shortest_distances_Å": {"its Ti to the face's Co": 2.13, "its Cl to the face's Co": 2.42}, "its_most_stretched_bond": "Ti–Cl, by 16%", "states": {"the surface alone": {"bonded_neighbours_Å": {"Co57": "9 Co at 2.39 to 2.46", "Co62": "9 Co at 2.39 to 2.46"}, "bader_charges_e": {"Co57": -0.02, "Co62": -0.02}, "moments_muB": {"cell": 114.57, "Co57": 1.8, "Co62": 1.8}, "work_function_eV": 5.11, "d_band_centres_from_the_fermi_level_eV": {"Co57": -1.72, "Co62": -1.72}, "cell's_moment_by_method_muB": {"r²SCAN+rVV10": 114.6, "rev-vdW-DF2": 106.6, "optB88-vdW": 106.2, "RPBE": 107.5}, "dipole_e_Å": 0.02}, "the free molecule": {"bonded_neighbours_Å": {"Ti65": "Cl69 2.17, Cl67 2.17, Cl66 2.17, Cl68 2.17", "Cl69": "Ti65 2.17"}, "bader_charges_e": {"Ti65": 2.03, "Cl69": -0.51}, "homo_lumo_gap_eV": {"r²SCAN+rVV10": 4.07}}, "the bound molecule": {"bonded_neighbours_Å": {"Co57": "Cl69 2.42, 9 Co at 2.46 to 2.51, Ti65 3.06", "Co62": "Ti65 2.13, 9 Co at 2.29 to 2.52", "Ti65": "Co62 2.13, Co51 3.06, Co57 3.06, Co50 3.10, Co61 3.10, Cl68 2.37, Cl69 2.37, Cl66 2.43, Cl67 2.51", "Cl69": "Ti65 2.37, Co57 2.42"}, "bader_charges_e": {"Co57": 0.13, "Co62": -0.42, "Ti65": 1.66, "Cl69": -0.62, "sum over the atoms from the gas": -0.82}, "moments_muB": {"cell": 114.1, "Co57": 1.79, "Co62": 1.26, "Ti65": -0.68, "Cl69": 0.0}, "work_function_eV": 4.92, "dipole_e_Å": 0.11}}, "vibrations": {"method": "r²SCAN+rVV10, harmonic, with imaginary wavenumbers written as negative", "moving_atoms": "Cl4Ti", "zero_point_energy_less_the_reactants_eV": 0.0, "wavenumbers_per_cm": [337, 288, 264, 231, 211, 158, 156, 152, 146, 143, 129, 119, 70, 65, 53]}, "positions_Å": "Co50 0.01 2.85 12.05; Co51 -1.23 4.98 12.12; Co57 -3.70 0.71 12.12; Co58 -4.95 2.87 12.06; Co61 -1.23 0.70 12.05; Co62 -2.44 2.83 11.80; Co63 -3.72 4.98 12.06; Ti65 -2.45 2.84 13.93; Cl66 -4.54 4.05 14.18; Cl67 -0.28 1.58 14.11; Cl68 -1.26 4.80 14.53; Cl69 -3.55 0.83 14.53"}, "reactions": [{"sort": "scission of its Ti–Cl bond", "equation": "TiCl₄ → TiCl₃* + Cl*", "reacting_bonds": {"where_the_path's_search_began": "with only the ligand brought to a Co atom bonded to nine Co", "bonds_to_break": ["Ti65–Cl68"], "pairs_that_the_search_drew_together": ["Cl68–Co49"]}, "outcome": "One saddle was found on the path.", "values": [{"quantity": "barrier, from the bound molecule to the highest saddle", "eV": {"r²SCAN+rVV10": 0.2, "optB88-vdW": 0.23, "rev-vdW-DF2": 0.24, "RPBE": 0.24}, "agreement": "The slab's 3 methods with dispersion span 0.04 eV, or 20% of r²SCAN+rVV10's value."}, {"quantity": "energy of the highest saddle, from the reactants apart", "eV": {"r²SCAN+rVV10": -2.49, "optB88-vdW": -2.1, "rev-vdW-DF2": -2.12, "RPBE": -0.14}}, {"quantity": "reaction energy with all the products on the surface, from the reactants apart", "eV": {"r²SCAN+rVV10": -2.71, "optB88-vdW": -2.34, "rev-vdW-DF2": -2.34, "RPBE": -0.52}}], "notes": ["In the potential, 3 of the 46 paths that were found reached the product with no saddle."], "states": [{"state": "the path's start", "is": "a minimum", "energy_eV": -2.54, "lengths_Å": {"Ti65–Cl68": 2.41, "Cl68–Co49": 2.35}, "bonded_neighbours_Å": {"Co49": "Cl68 2.35, 9 Co at 2.44 to 2.52, Ti65 2.80", "Ti65": "Co54 2.19, Co49 2.80, Co50 2.82, Cl66 2.39, Cl68 2.41, Cl69 2.45, Cl67 2.45", "Cl68": "Co49 2.35, Ti65 2.41"}, "bader_charges_e": {"Co49": 0.08, "Ti65": 1.64, "Cl68": -0.61, "sum over the atoms from the gas": -0.83}, "moments_muB": {"cell": 114.12, "Co49": 1.72, "Ti65": -0.75, "Cl68": 0.01}, "work_function_eV": 4.88, "dipole_e_Å": 0.13, "other_bonds_since_the_reactants": "Co49–Ti65, Co50–Ti65, Co50–Cl66, Co53–Cl69, Co54–Ti65, Co55–Cl67, Co58–Cl69 and Co59–Cl67 formed"}, {"state": "the saddle", "is": "a saddle", "energy_eV": -2.49, "lengths_Å": {"Ti65–Cl68": 2.68, "Cl68–Co49": 2.34}, "imaginary_wavenumber_per_cm": 33, "bonded_neighbours_Å": {"Co49": "Cl68 2.34, 9 Co at 2.39 to 2.51, Ti65 2.58", "Ti65": "Co54 2.27, Co49 2.58, Co50 2.80, Co53 2.97, Cl66 2.35, Cl69 2.37, Cl67 2.49, Cl68 2.68", "Cl68": "Co49 2.34, Co52 2.51, Co64 2.63, Ti65 2.68"}, "bader_charges_e": {"Co49": -0.01, "Ti65": 1.6, "Cl68": -0.61, "sum over the atoms from the gas": -0.88}, "moments_muB": {"cell": 113.97, "Co49": 1.63, "Ti65": -0.88, "Cl68": 0.05}, "work_function_eV": 4.81, "dipole_e_Å": 0.16, "other_bonds_since_the_reactants": "Co50–Ti65, Co50–Cl66, Co52–Cl68, Co53–Ti65, Co53–Cl69, Co54–Ti65, Co55–Cl67, Co59–Cl67 and 1 more formed"}, {"state": "the path's end", "is": "a minimum", "energy_eV": -2.71, "lengths_Å": {"Ti65–Cl68": 3.93, "Cl68–Co49": 2.38}, "bonded_neighbours_Å": {"Co49": "Cl68 2.38, 9 Co at 2.40 to 2.52", "Ti65": "Co54 2.15, Co59 3.01, Cl66 2.29, Cl69 2.29, Cl67 2.29", "Cl68": "Co64 2.31, Co52 2.35, Co49 2.38"}, "bader_charges_e": {"Co49": 0.14, "Ti65": 1.68, "Cl68": -0.56, "sum over the atoms from the gas": -0.7}, "moments_muB": {"cell": 114.3, "Co49": 1.82, "Ti65": -0.51, "Cl68": 0.09}, "work_function_eV": 4.94, "dipole_e_Å": 0.1, "other_bonds_since_the_reactants": "Co50–Cl66, Co52–Cl68, Co53–Cl69, Co54–Ti65, Co59–Ti65, Co59–Cl67 and Co64–Cl68 formed"}], "vibrations_at_its_top": {"method": "r²SCAN+rVV10, harmonic, with imaginary wavenumbers written as negative", "moving_atoms": "Cl4Ti", "zero_point_energy_less_the_reactants_eV": -0.02, "wavenumbers_per_cm": [351, 274, 238, 222, 209, 155, 143, 133, 123, 111, 107, 72, 63, 59, -10]}, "positions_Å": {"the saddle": "Co49 1.23 0.72 11.98; Co50 -0.04 2.83 12.11; Co52 2.48 -1.42 12.07; Co53 3.74 0.73 12.07; Co55 1.24 4.97 12.09; Co59 3.68 4.96 12.07; Co64 -0.03 -1.42 12.03; Ti65 1.97 2.21 13.95; Cl66 -0.27 2.68 14.50; Cl67 2.52 4.63 14.21; Cl68 1.33 -0.39 14.04; Cl69 4.18 1.48 14.39", "the path's end": "Co49 1.23 0.74 12.03; Co50 0.01 2.85 12.14; Co52 2.48 -1.45 12.06; Co53 3.72 0.74 12.11; Co54 2.46 2.84 11.86; Co59 3.68 4.97 12.13; Co64 -0.05 -1.42 12.03; Ti65 2.51 2.94 14.01; Cl66 0.31 2.91 14.64; Cl67 3.49 4.93 14.59; Cl68 1.17 -0.75 13.88; Cl69 3.95 1.25 14.59"}}], "rates": {"about": "Rates are by transition-state theory, from each named method's energies on r²SCAN+rVV10's structures, with a value for each temperature. The spread is the range of the methods' logarithms. rev-vdW-DF2 and optB88-vdW are close kin, so their agreement shows little. Gases are ideal, with their translation, rigid rotation, symmetry number and spin. Calculated vibrations are r²SCAN+rVV10's harmonic ones, of the whole molecule and of the surface's light atoms that it engages. A small imaginary one counts as real, and any under 50 cm⁻¹ is raised to that. Every site is taken to cover 0.2 nm², to match the calculated one, to ignore its neighbours and to trap each molecule that strikes it while it's empty. Desorption follows from that by detailed balance. “At once” marks a constant over kT/h, about 10¹³ s⁻¹, where this theory fails and no spread is given. A reaction's rate is how fast an unreacted site is converted for good, if that were its only reaction. A product can fall back until its by-product leaves, or until a further step uses it up, which is assumed to take a second. Only the time that a site spends unreacted is counted, so a rate can exceed that step's. The rate includes the wait for a molecule, so it can't exceed the collisions, and methods that all reach that limit may still differ on the barrier. Tunnelling, other conformers and a weakly bound molecule's free gliding are left out, so the spread isn't the whole error. These are single steps on an ideal face, and not rates of growth.", "celsius": [150, 250, 350, 450], "gas_pressure_Pa": 10, "log10_collisions_with_a_site_per_second": [4.3, 4.2, 4.2, 4.2], "the_whole_molecule": {"vibrations": "calculated", "entropy_of_adsorption_J_per_mol_K_at_250_C_and_1_bar": -172, "desorption": {"log10_prefactor_per_second_at_250_C": 17.0, "arrhenius_activation_energy_eV_at_250_C": {"r²SCAN+rVV10": 2.59, "rev-vdW-DF2": 2.25, "optB88-vdW": 2.23}, "log10_rate_constant_per_second": {"r²SCAN+rVV10": [-13.9, -7.9, -4.0, -1.1], "rev-vdW-DF2": [-9.8, -4.7, -1.2, 1.3], "optB88-vdW": [-9.6, -4.5, -1.1, 1.4], "spread": [4.3, 3.4, 2.9, 2.5]}}, "log10_share_of_sites_taken_if_it_did_not_react": {"r²SCAN+rVV10": [0.0, 0.0, 0.0, 0.0], "rev-vdW-DF2": [0.0, 0.0, 0.0, 0.0], "optB88-vdW": [0.0, 0.0, 0.0, 0.0], "spread": [0.0, 0.0, 0.0, 0.0]}}, "reactions": [{"equation": "TiCl₄ → TiCl₃* + Cl*", "note": "By r²SCAN+rVV10 at 150 °C its product mostly falls back, so its rate rests on the assumed further step, and would be higher if that is quicker, as when its parts move apart on the metal or one of them desorbs.", "vibrations": "calculated", "over_its_transition_state_from_the_bound_molecule": {"log10_prefactor_per_second_at_250_C": 12.9, "arrhenius_activation_energy_eV_at_250_C": {"r²SCAN+rVV10": 0.19, "rev-vdW-DF2": 0.23, "optB88-vdW": 0.23}, "log10_rate_constant_per_second": {"r²SCAN+rVV10": [10.6, 11.1, 11.4, 11.6], "rev-vdW-DF2": [10.2, 10.7, 11.0, 11.3], "optB88-vdW": [10.2, 10.7, 11.1, 11.3], "spread": [0.4, 0.4, 0.4, 0.3]}}, "log10_reverse_rate_constant_per_second": {"r²SCAN+rVV10": [9.8, 10.3, 10.6, 10.9], "rev-vdW-DF2": [9.8, 10.3, 10.6, 10.9], "optB88-vdW": [9.5, 10.0, 10.4, 10.7], "spread": [0.3, 0.3, 0.2, 0.2]}, "log10_rate_of_first_reaching_its_product_per_site_per_second": {"r²SCAN+rVV10": [4.3, 4.2, 4.2, 4.2], "rev-vdW-DF2": [4.3, 4.2, 4.2, 4.2], "optB88-vdW": [4.3, 4.2, 4.2, 4.2], "spread": [0.0, 0.0, 0.0, 0.0]}, "log10_rate_per_site_per_second": {"r²SCAN+rVV10": [0.8, 0.8, 0.7, 0.7], "rev-vdW-DF2": [0.4, 0.4, 0.4, 0.4], "optB88-vdW": [0.7, 0.7, 0.7, 0.6], "spread": [0.4, 0.4, 0.3, 0.3]}}]}, "run_times": ["placing of the adsorbate's starts, by geometry alone: 2 s on 4 vCPUs (Intel Xeon).", "relaxations with a learned potential, and not DFT, 2 runs (69 atoms): 4 to 22 s each on one shared H100.", "anneals by molecular dynamics, and relaxations with a learned potential, and not DFT, 2 runs (69 atoms): 38 to 60 s each on one shared H100.", "search for poses with the learned potential PET-MAD-S 1.6.0 and D3 (69 atoms): 661 s on 16 vCPUs (Intel Xeon).", "search for poses with the learned potential PET-OMat-S 1.0.0 and D3 (69 atoms): 367 s on 16 vCPUs (AMD EPYC).", "r²SCAN+rVV10 relaxation in our DFT code, with the learned potential PET-OMat choosing the steps, 8 runs (64 to 69 atoms): 393 to 1,249 s each on 16 vCPUs (AMD EPYC, Intel Xeon).", "r²SCAN+rVV10 single point in our DFT code, with a search for lower electronic states, 6 runs (64 to 69 atoms): 295 to 492 s each on 16 vCPUs (AMD EPYC, Intel Xeon).", "r²SCAN+rVV10 relaxation of a molecule in our DFT code, with the learned potential PET-MAD choosing the steps (5 atoms): 19 s on 8 vCPUs (AMD EPYC).", "r²SCAN+rVV10 single point of a molecule in our DFT code, with a search for lower electronic states (5 atoms): 26 s on 8 vCPUs (AMD EPYC).", "search for the step's paths with the learned potential PET-OMat and D3(BJ) (69 atoms): 561 s on 32 vCPUs (AMD EPYC).", "r²SCAN+rVV10 search for saddles and their ends in our DFT code, with the learned potential PET-OMat choosing the steps (69 atoms): 13,312 s on 32 vCPUs (AMD EPYC).", "rev-vdW-DF2 single point of a molecule in our DFT code, with a search for lower electronic states (5 atoms): 15 s on 8 vCPUs (AMD EPYC).", "optB88-vdW single point of a molecule in our DFT code, with a search for lower electronic states (5 atoms): 17 s on 8 vCPUs (AMD EPYC).", "RPBE single point of a molecule in our DFT code, with a search for lower electronic states (5 atoms): 11 s on 8 vCPUs (AMD EPYC).", "rev-vdW-DF2 single point in our DFT code, with a search for lower electronic states, 2 runs (64 to 69 atoms): 209 to 338 s each on 16 vCPUs (Intel Xeon).", "optB88-vdW single point in our DFT code, with a search for lower electronic states, 2 runs (64 to 69 atoms): 125 to 734 s each on 16 vCPUs (AMD EPYC, Intel Xeon).", "RPBE single point in our DFT code, with a search for lower electronic states, 2 runs (64 to 69 atoms): 110 to 558 s each on 16 vCPUs (AMD EPYC, Intel Xeon).", "rev-vdW-DF2 single points on 3 structures in our DFT code, with a search for lower electronic states (69 atoms): 569 s on 16 vCPUs (AMD EPYC).", "optB88-vdW single points on 3 structures in our DFT code, with a search for lower electronic states (69 atoms): 746 s on 16 vCPUs (AMD EPYC).", "RPBE single points on 3 structures in our DFT code, with a search for lower electronic states (69 atoms): 723 s on 16 vCPUs (Intel Xeon).", "r²SCAN+rVV10 force constants by finite differences in our DFT code, 3 runs (69 atoms): 2,303 to 6,905 s each on 16 vCPUs (AMD EPYC, Intel Xeon).", "r²SCAN+rVV10 force constants by finite differences in our DFT code (5 atoms): 113 s on 8 vCPUs (AMD EPYC)."]}